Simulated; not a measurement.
{"material": "amorphous SiO₂/largely crystalline HfO₂ with an oxide layer of 75% P and 25% Ti", "family": "dipole layers between amorphous silica and largely crystalline hafnia", "design": {"dopant": "P", "codopant": "Ti", "share": 25}, "added_cations_1e14_per_cm2": {"P": 5.44, "Ti": 1.81}, "method": "Learned potentials made this structure. NEP89 quenched the two films, and PET-MAD relaxed them, and then, with every mass set to 25 u, melted the middle of the stack at 5000 K, held it at 3200 K for 4.5 ps, cooled it to 1400 K in 9 ps and then to 100 K, and relaxed it. r²SCAN at 500 eV (PAW, Γ point, dipole correction) then relaxed it for up to 12 steps, towards 0.12 eV/Å. Atoms tagged 0 stayed where the potentials put them, and those tagged 2 moved as one body. The undoped stacks' and crystalline oxides' values were calculated beforehand in the DFT code, with the same PAW files. A threshold shift is the vacuum step of a blank, which is the same stack with a layer of HfO₂, less this stack's. Each film's order is measured by the strongest Bragg peak of its outermost 12 cations, which is 1 in a perfect crystal. With only that many atoms, even a glass has a sizeable peak by chance. They are mostly atoms that are held during the melt, so either film can be less ordered nearer the layer. A cell counts only if a chain of bonds to oxygen joins the silica to the hafnia. By our own rule, a bond is within 1.25 times the sum of two covalent radii, or 3.1 Å for Ag, Cd, Hg, Tl, Pb, Bi and Po. This test wasn't applied to the blank's cells, or to those of the check against measurements. In trials with P alone, no chain of bonds joined the silica to the hafnia in 3 of 16 cells. The shift of such a cell is that of two separate faces with the oxide between them, and not of a bonded gate stack.", "check_against_measurements": "This method missed its check: for six elements, differences between mean shifts were 0.32 V off, where 0.25 was allowed and predicting no change gives 0.44. That supports a large change's direction, and not its size. The other quantities are unchecked. No measured shift was compared for P. Measured with Ti alone, in other stacks: about +0.25 V for 1 nm of its oxide (Maeng et al., Applied Physics Letters 96, 082905, 2010).", "limits": "There is no silicon channel, gate metal or fixed charge, and the layer was put at the interface by hand. The potentials have no explicit long-range electrostatics. PET-MAD's energies favour large dipoles more than r²SCAN's do, so it probably exaggerates differences between layers. The slab's free faces can set its gap. The melt's height is fixed by an assumed volume for each oxide, which the added thickness mostly repeats.", "zero_of_the_shifts": "The blank only adds HfO₂ to HfO₂, which should shift nothing, yet its vacuum step lies 0.26 ± 0.05 V from that of the stack with no layer, for an unknown cause. So the zero of these shifts is unsure by about that much, and those from the blank were mostly more negative than the measured ones.", "threshold_shift_of_all_cells_V": {"mean": -0.419, "standard_error": 0.09, "cells": 112, "mean_from_the_stack_with_no_layer": -0.178}, "r2SCAN": {"vacuum_step_hafnia_less_silica_eV": -0.958, "slab_gap_eV": 3.793, "highest_filled_state_shares": {"O": 0.95, "Si": 0.0, "Hf": 0.05, "P": 0.0, "Ti": 0.0}, "lowest_empty_state_shares": {"O": 0.21, "Si": 0.01, "Hf": 0.02, "P": 0.01, "Ti": 0.75}, "threshold_shift_V": -0.46, "largest_force_left_eV_per_angstrom": 0.252, "dopants": {"P": {"effective_coordination_number": 3.9, "oxygen_bond_angstrom": 1.538, "share_of_its_oxygens_on_Si": 0.17, "share_of_its_oxygens_on_Hf": 0.7}, "Ti": {"effective_coordination_number": 4.31, "oxygen_bond_angstrom": 1.85, "share_of_its_oxygens_on_Si": 0.5, "share_of_its_oxygens_on_Hf": 0.12}}, "strongest_Bragg_peak_of_the_outermost": {"Hf": 1.0, "Si": 0.76}, "fewest_bonds_to_cut_to_part_the_films": 6, "Si_O_Si_bridges": 43, "oxygens_on_one_Si": 10, "O_O_bonds": 0}, "structure_from_the_learned_potentials": {"cell_angstrom": [10.5, 10.5, 30.0], "elements": "O O O O O O Si O O O O O Si Si O O Si O O Si O O Si Si O O O Si O Si Si O O O O O Si O O O Si O O Si Si Si O Si Si Si Si Si O O Si Si O O O O O Si O O Si O O O O O O O Hf O Hf Hf O Hf Hf Hf O Hf O O O O O O O Hf Hf O Hf Hf O O O O Hf O O O Hf O O O O Hf O O O O O Hf O O O Hf Hf Hf O Hf O O O Hf Hf O O O O O O O O O O Hf Hf O O O Hf O O O O O O P P P O O P Ti O O P O O O P O O O O O O Ti O", "tags": "110111010000111101000011111101010110011010100010111110011111100110000001211121212222122121212111212211212112111221112111122221221122122221211122111111111111111111111111111", "positions_angstrom": [[4.976, 2.568, 9.368], [4.004, 4.238, 17.847], [5.738, 10.232, 6.216], [5.148, 6.73, 13.191], [2.916, 5.169, 13.078], [3.968, 0.354, 10.548], [6.43, 6.566, 7.444], [0.428, 4.615, 13.826], [1.25, 0.537, 7.329], [0.655, 1.933, 5.209], [3.642, 8.702, 6.654], [6.142, 5.999, 8.966], [5.256, 2.451, 12.704], [5.019, 6.687, 9.943], [10.051, 1.374, 9.031], [1.661, 7.057, 14.236], [0.728, 7.141, 7.845], [2.315, 1.983, 9.287], [9.621, 7.134, 5.299], [8.644, 1.46, 8.183], [10.139, 5.967, 7.603], [3.02, 0.403, 5.536], [1.42, 5.774, 13.251], [9.721, 3.571, 13.363], [0.848, 6.307, 11.838], [9.256, 5.794, 10.231], [9.517, 8.171, 11.285], [4.431, 5.372, 12.588], [0.461, 9.756, 5.104], [6.286, 7.47, 12.261], [0.999, 1.764, 8.366], [5.576, 7.901, 10.87], [2.16, 6.698, 7.193], [0.8, 7.32, 9.457], [6.984, 4.245, 10.434], [4.944, 6.432, 6.73], [1.363, 0.512, 5.713], [7.613, 2.278, 9.097], [8.803, 4.356, 12.327], [7.773, 0.113, 7.957], [3.843, 1.386, 9.304], [8.379, 9.39, 5.787], [6.279, 2.056, 11.52], [7.14, 9.61, 6.844], [4.124, 10.233, 6.594], [3.674, 7.267, 7.365], [4.0, 10.122, 13.082], [10.28, 2.947, 6.194], [10.36, 6.898, 10.702], [8.849, 8.718, 12.658], [3.259, 0.596, 11.957], [6.454, 2.779, 10.067], [4.321, 6.616, 17.029], [0.056, 8.493, 7.25], [9.87, 8.713, 5.797], [1.523, 8.416, 15.099], [1.691, 0.364, 11.907], [4.431, 5.553, 10.957], [5.288, 4.036, 13.03], [9.503, 7.674, 13.785], [1.224, 9.818, 14.375], [9.252, 5.818, 6.246], [8.962, 2.128, 6.732], [7.22, 8.676, 12.792], [8.096, 5.138, 11.16], [9.746, 4.379, 5.603], [3.961, 7.389, 8.96], [6.796, 8.162, 7.507], [7.65, 5.815, 6.652], [4.055, 0.388, 8.087], [0.745, 3.134, 7.509], [10.25, 2.328, 12.448], [5.206, 6.679, 23.366], [2.035, 5.579, 17.084], [4.17, 10.483, 19.75], [4.521, 8.688, 16.998], [5.205, 2.795, 24.84], [7.218, 0.116, 20.771], [3.456, 4.091, 24.47], [4.059, 2.243, 17.275], [1.706, 2.796, 24.842], [6.957, 9.342, 24.467], [10.456, 0.313, 23.081], [6.956, 2.842, 22.885], [3.601, 0.972, 15.168], [5.208, 8.048, 24.838], [5.206, 10.488, 24.892], [1.639, 6.685, 21.294], [3.454, 2.841, 22.885], [0.179, 6.187, 17.313], [3.456, 9.342, 24.467], [3.661, 2.05, 19.368], [6.954, 4.092, 24.47], [10.387, 5.833, 20.577], [5.609, 1.551, 21.141], [0.222, 7.035, 19.004], [3.456, 0.314, 23.078], [4.202, 0.196, 17.681], [8.704, 6.678, 23.368], [10.459, 8.092, 22.881], [9.124, 4.144, 20.882], [10.348, 1.282, 19.211], [10.456, 9.339, 24.469], [7.243, 3.69, 19.021], [3.457, 5.564, 23.08], [8.822, 10.204, 17.927], [2.181, 2.323, 16.745], [1.706, 6.678, 23.365], [1.752, 1.879, 21.312], [7.176, 0.693, 16.357], [7.159, 6.219, 18.908], [8.706, 8.047, 24.838], [8.706, 10.488, 24.896], [6.674, 3.324, 20.916], [8.106, 8.502, 15.698], [4.966, 4.145, 20.938], [10.457, 2.839, 22.888], [7.551, 2.748, 16.08], [10.385, 2.606, 20.773], [3.088, 3.347, 20.744], [4.13, 8.49, 18.918], [5.207, 1.428, 23.367], [3.457, 8.091, 22.883], [1.706, 5.237, 24.893], [5.206, 5.238, 24.894], [6.969, 7.541, 20.552], [1.706, 1.428, 23.369], [8.707, 2.797, 24.842], [5.594, 2.753, 16.177], [7.334, 6.321, 11.912], [8.702, 5.238, 24.896], [6.954, 5.564, 23.08], [8.185, 9.057, 20.27], [6.96, 8.092, 22.882], [1.706, 8.046, 24.836], [6.958, 0.316, 23.079], [1.707, 10.487, 24.895], [3.332, 7.667, 20.655], [10.455, 4.092, 24.471], [5.625, 9.414, 20.747], [5.155, 6.884, 21.245], [8.637, 6.659, 21.263], [8.708, 1.429, 23.37], [10.454, 5.564, 23.082], [5.261, 9.583, 15.151], [2.728, 9.595, 20.629], [6.526, 9.074, 17.658], [0.474, 0.25, 17.024], [9.256, 6.172, 15.791], [9.87, 0.908, 17.826], [7.265, 10.386, 17.62], [7.756, 4.949, 18.284], [9.203, 2.119, 17.196], [9.326, 5.014, 18.376], [4.672, 0.211, 14.374], [0.319, 0.732, 13.07], [1.212, 4.159, 20.264], [0.149, 8.04, 16.046], [9.202, 7.626, 15.321], [3.196, 6.054, 19.267], [8.542, 1.592, 21.264], [9.313, 10.218, 12.919], [3.434, 5.642, 17.814], [7.423, 4.67, 16.832], [6.793, 0.744, 18.848], [8.681, 3.116, 14.53], [2.687, 8.707, 16.147], [0.703, 1.758, 14.603], [5.678, 1.318, 13.868], [1.695, 0.922, 15.748], [3.696, 2.112, 12.386]]}, "structure_after_r2SCAN": {"cell_angstrom": [10.5, 10.5, 30.0], "elements": "O O O O O O Si O O O O O Si Si O O Si O O Si O O Si Si O O O Si O Si Si O O O O O Si O O O Si O O Si Si Si O Si Si Si Si Si O O Si Si O O O O O Si O O Si O O O O O O O Hf O Hf Hf O Hf Hf Hf O Hf O O O O O O O Hf Hf O Hf Hf O O O O Hf O O O Hf O O O O Hf O O O O O Hf O O O Hf Hf Hf O Hf O O O Hf Hf O O O O O O O O O O Hf Hf O O O Hf O O O O O O P P P O O P Ti O O P O O O P O O O O O O Ti O", "tags": "110111010000111101000011111101010110011010100010111110011111100110000001211121212222122121212111212211212112111221112111122221221122122221211122111111111111111111111111111", "positions_angstrom": [[4.991, 2.514, 9.461], [4.112, 4.371, 18.262], [5.738, 10.232, 6.216], [5.215, 6.75, 13.21], [3.003, 5.157, 13.168], [3.928, 0.312, 10.596], [6.43, 6.566, 7.444], [0.462, 4.756, 13.927], [1.25, 0.537, 7.329], [0.655, 1.933, 5.209], [3.642, 8.702, 6.654], [6.142, 5.999, 8.966], [5.375, 2.47, 12.787], [5.043, 6.705, 9.958], [10.051, 1.37, 9.024], [1.831, 7.169, 14.209], [0.728, 7.141, 7.845], [2.316, 1.959, 9.291], [9.621, 7.134, 5.299], [8.644, 1.46, 8.183], [10.139, 5.967, 7.603], [3.02, 0.403, 5.536], [1.531, 5.83, 13.307], [9.799, 3.637, 13.502], [1.012, 6.258, 11.835], [9.314, 5.792, 10.305], [9.655, 8.07, 11.567], [4.498, 5.388, 12.626], [0.461, 9.756, 5.104], [6.396, 7.443, 12.3], [0.999, 1.764, 8.366], [5.709, 7.87, 10.883], [2.16, 6.698, 7.193], [0.771, 7.341, 9.467], [7.025, 4.242, 10.466], [4.944, 6.432, 6.73], [1.363, 0.512, 5.713], [7.616, 2.284, 9.097], [8.91, 4.225, 12.309], [7.773, 0.113, 7.957], [3.84, 1.346, 9.348], [8.379, 9.39, 5.787], [6.374, 2.049, 11.585], [7.14, 9.61, 6.844], [4.124, 10.233, 6.594], [3.674, 7.267, 7.365], [4.27, 10.128, 13.164], [10.28, 2.947, 6.194], [10.44, 6.871, 10.784], [8.976, 8.657, 12.92], [3.393, 0.563, 12.088], [6.488, 2.763, 10.118], [4.565, 6.713, 17.362], [0.056, 8.493, 7.25], [9.87, 8.713, 5.797], [1.832, 8.415, 15.247], [1.826, 0.335, 12.2], [4.449, 5.588, 10.991], [5.381, 4.065, 13.053], [9.493, 7.671, 14.185], [1.407, 9.854, 14.669], [9.252, 5.818, 6.246], [8.962, 2.128, 6.732], [7.335, 8.617, 12.9], [8.165, 5.09, 11.219], [9.746, 4.379, 5.603], [3.961, 7.389, 8.96], [6.796, 8.162, 7.507], [7.65, 5.815, 6.652], [4.055, 0.388, 8.087], [0.745, 3.134, 7.509], [10.408, 2.317, 12.769], [5.618, 6.708, 23.822], [2.206, 5.806, 17.489], [4.603, 10.547, 20.045], [4.807, 8.804, 17.26], [5.617, 2.824, 25.296], [7.546, 0.06, 21.259], [3.868, 4.12, 24.926], [4.274, 2.394, 17.644], [2.118, 2.825, 25.298], [7.369, 9.371, 24.923], [10.868, 0.341, 23.537], [7.368, 2.87, 23.341], [3.702, 0.944, 15.222], [5.62, 8.076, 25.294], [5.618, 10.517, 25.348], [2.094, 6.782, 21.751], [3.866, 2.87, 23.341], [0.297, 6.332, 17.724], [3.868, 9.371, 24.923], [4.049, 2.101, 19.749], [7.366, 4.12, 24.926], [10.86, 5.886, 21.116], [6.013, 1.572, 21.594], [0.404, 7.008, 19.469], [3.868, 0.342, 23.534], [4.429, 0.284, 17.932], [9.116, 6.707, 23.824], [10.871, 8.121, 23.337], [9.566, 4.191, 21.276], [10.596, 1.661, 19.406], [10.868, 9.368, 24.925], [7.64, 3.568, 19.421], [3.869, 5.593, 23.537], [9.027, 10.48, 18.382], [2.468, 2.38, 16.982], [2.117, 6.706, 23.821], [2.137, 1.878, 21.742], [7.254, 0.918, 16.862], [7.569, 6.089, 19.403], [9.118, 8.076, 25.295], [9.117, 10.517, 25.353], [7.077, 3.326, 21.354], [8.837, 9.338, 15.926], [5.372, 4.142, 21.354], [10.869, 2.868, 23.344], [7.668, 2.862, 16.288], [10.769, 2.625, 21.188], [3.49, 3.334, 21.202], [4.61, 8.606, 19.234], [5.619, 1.457, 23.823], [3.869, 8.12, 23.339], [2.118, 5.266, 25.349], [5.617, 5.266, 25.35], [7.385, 7.47, 20.989], [2.118, 1.457, 23.825], [9.119, 2.826, 25.298], [5.7, 2.887, 16.403], [7.418, 6.248, 12.024], [9.114, 5.266, 25.352], [7.366, 5.593, 23.536], [8.479, 9.034, 20.583], [7.371, 8.121, 23.338], [2.117, 8.075, 25.292], [7.37, 0.345, 23.536], [2.119, 10.516, 25.351], [3.799, 7.786, 21.06], [10.867, 4.12, 24.928], [5.934, 9.408, 21.266], [5.565, 6.876, 21.687], [9.056, 6.684, 21.74], [9.12, 1.458, 23.827], [10.866, 5.593, 23.538], [5.51, 9.701, 15.333], [3.17, 9.682, 20.984], [6.887, 9.11, 17.803], [0.704, 0.354, 17.37], [9.072, 6.802, 16.56], [10.102, 1.128, 18.072], [7.48, 10.479, 18.006], [8.085, 4.843, 18.662], [9.437, 2.229, 17.276], [9.635, 4.884, 18.535], [4.844, 0.251, 14.504], [0.466, 0.705, 13.377], [1.655, 4.208, 20.798], [0.53, 7.978, 16.241], [9.449, 8.028, 15.726], [3.455, 6.298, 19.617], [8.947, 1.559, 21.69], [9.492, 10.154, 13.133], [3.628, 5.815, 18.178], [7.564, 4.653, 17.245], [6.882, 0.596, 19.33], [8.75, 3.312, 14.703], [3.047, 8.662, 16.248], [0.817, 1.768, 14.933], [5.815, 1.414, 14.012], [1.898, 0.972, 16.005], [3.83, 2.089, 12.462]]}, "notes_on_the_results": {"note": "This is one small cell. Its step scatters from cell to cell by 0.6 to 1.2 V, depending on the layer, so only the mean of many is a prediction. A state's shares are as the DFT code divides it among the atoms, and another division would give other shares. In 32 of the 112 cells in the mean, cutting 3 bonds or fewer would part the two films. The other 80 have a mean shift of −0.44 ± 0.11 V."}, "run_times": ["melt and quench of 2 cells with the learned potential PET-MAD, 64 runs (171 atoms): 2,286 to 6,537 s each on 4 vCPUs (AMD EPYC, Intel Xeon).", "r²SCAN relaxation, 127 runs (171 atoms): 95 to 1,172 s each on 16 vCPUs (AMD EPYC, Intel Xeon).", "HSE06 single point, 3 runs (171 atoms): 509 to 821 s each on 16 vCPUs (AMD EPYC, Intel Xeon)."]}